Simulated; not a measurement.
{"formula": "KAg2SnF8", "space_group": "P2/m", "property": "relaxed structure and formation energy", "method": {"name": "r²SCAN", "program": "dft", "known_error": "On oxides and halides in our tests, it missed measured formation enthalpies by 0.07 eV per atom and volumes by 1% on average. Its competing phases and elements may have used any of our builds. Put on one zero, their energies agreed within 0.13 meV per atom in nine of ten, but about one magnetic run in fifty ended in another state."}, "notes": ["The values with spin–orbit coupling rest on a further run, with no atom moved and the spins started along c. All the others leave it out.", "The hull is built from a list of measured and predicted phases of these elements, in the same method. Most of those were relaxed by a learned potential and then loosely by DFT, which in a few left the potential's cell as it was.", "In our tests the cohesive energies of 22 transition metals missed by 0.4 eV per atom on average, and a compound carries its elements' errors in proportion.", "A label such as F1 counts that element's sites, in the structure's order.", "The formation energy is relative to bcc K, fcc Ag, grey Sn and F₂ molecules.", "Our list of phases has no other structure of this formula, so none was compared.", "Its gap is called direct or indirect in the zone of the magnetic cell, which is twice as large as the crystal's primitive cell and folds its bands.", "r²SCAN can choose the wrong magnetic order, or give one to a crystal that really has none."], "caution": "Some of these results are doubtful; see the notes after them.", "values": {"formation_energy_eV_per_atom": -2.174, "energy_above_hull_meV_per_atom": 54, "cohesive_energy_eV_per_atom": 3.58, "band_gap_eV": 0.64, "gap_is_direct": true, "least_direct_gap_eV": 0.64, "density_g_per_cm3": 4.7, "volume_Å3_per_atom": 15.47, "magnetic_order": "antiferromagnetic", "kind_of_order_is_decided_in_this_method": true, "net_moment_μB_per_formula_unit": 0.0, "formation_energy_with_spin_orbit_eV_per_atom": -2.172, "band_gap_with_spin_orbit_eV": 0.62, "dimensions_of_bonding": 3, "is_polar": false, "nearest_neighbours_Å": {"Sn–F": 1.97, "Ag–F": 2.19, "K–F": 2.6}, "neighbours": {"K": "8 F (2 at 2.60, 4 at 2.66 and 2 at 2.89 Å)", "Ag": "6 F (2 at 2.19, 2 at 2.43 and 2 at 2.48 Å)", "Sn": "6 F (4 at 1.97 and 2 at 2.01 Å) [SnF₆ octahedron, angles 86 to 94°]", "F1": "2 Ag at 2.19 Å (111° apart) and 2 K at 2.60 and 2.89 Å", "F2": "1 Sn at 2.01 Å and 2 Ag at 2.43 Å", "F3": "1 Sn at 1.97 Å, 1 Ag at 2.48 Å and 1 K at 2.66 Å"}, "shortest_distances_of_other_pairs_Å": {"Ag–Ag": 3.59, "K–Sn": 3.72, "K–Ag": 3.81, "Ag–Sn": 3.88}, "lowest_mixture_of_other_formulas": [{"formula": "Ag2SnF6", "space_group": "C2/m", "share_of_atoms": 0.375, "formation_energy_eV_per_atom": -2.068, "structure_is_from": "our own calculations"}, {"formula": "K2SnF6", "space_group": "P-3m1", "share_of_atoms": 0.375, "formation_energy_eV_per_atom": -2.989, "structure_is_from": "the Materials Project"}, {"formula": "AgF2", "space_group": "Pbca", "share_of_atoms": 0.25, "formation_energy_eV_per_atom": -1.328, "structure_is_from": "the Materials Project"}], "energy_above_that_mixture_meV_per_atom": 54}, "structure": {"cell": {"a": 4.713, "b": 7.443, "c": 5.321, "beta": 96.01}, "sites": [["K", "1a", 0, 0, 0], ["Ag", "2l", 0.5, 0.2415, 0.5], ["Sn", "1b", 0, 0.5, 0], ["F", "2m", 0.4946, 0, 0.2658], ["F", "2n", 0.3607, 0.5, 0.2376], ["F", "4o", 0.1295, 0.3083, 0.7849]], "relaxed_in": "r²SCAN", "before_relaxation": {"source": "a calculated one from the Alexandria database", "space_group": "P2/m", "cell": {"a": 4.953, "b": 7.501, "c": 5.464, "beta": 94.98}, "sites": [["K", "1a", 0, 0, 0], ["Ag", "2l", 0.5, 0.243, 0.5], ["Sn", "1b", 0, 0.5, 0], ["F", "2m", 0.4526, 0, 0.2688], ["F", "2n", 0.3347, 0.5, 0.2497], ["F", "4o", 0.1482, 0.3079, 0.7978]]}}, "notes_on_the_results": {"notes": ["DFT reaches this structure both by itself and after a learned potential has taken the relaxation's first steps. No distortion of lower symmetry was looked for, except any that an order of spins or orbitals brings, so the crystal may be unstable against one.", "Through its 6 F, Ag shares edges with 2 Ag, and corners with 4 Sn. Through its 6 F, Sn shares corners with 8 Ag. That count leaves out K.", "Where a spin is spread over several atoms, as here, the gap in r²SCAN was typically about half of HSE06's in our tests."]}, "run_times": {"relaxation_and_ground_state": ["The learned potential PET-MAD, first guess at the structure, which DFT may not use (12 atoms): 11 s on 4 vCPUs (AMD EPYC).", "r²SCAN single point, 8 runs (12 atoms): from 12 s (72 k-points, light settings) to 38 s (72 k-points, spin-polarised, light settings) on 4 vCPUs (Intel Xeon), summing to 3.0 min.", "r²SCAN single point, 22 runs (spin-polarised): from 6 s (24 atoms, 36 k-points, light settings) to 23 s (48 atoms, 16 k-points, light settings) on 16 vCPUs (Intel Xeon), summing to 4.9 min.", "r²SCAN relaxation, 2 runs (12 atoms, spin-polarised, 7 steps): 14 s (48 k-points) and 15 s (96 k-points) on 16 vCPUs (Intel Xeon).", "r²SCAN single point with band energies, 3 runs (24 atoms, spin-polarised): from 17 s (32 k-points, bands at 14 k-points) to 56 s (120 k-points, bands at 123 k-points) on 16 vCPUs (Intel Xeon), summing to 2.1 min.", "r²SCAN+SOC single point with band energies (24 atoms, 32 k-points, bands at 14 k-points): 49 s on 16 vCPUs (Intel Xeon).", "Together these used 2.4 vCPU-hours."]}}